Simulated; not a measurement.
{"formula": "BaLaMg2Sn2", "space_group": "P-3m1", "property": "Mössbauer parameters", "of": {"nucleus": "119Sn"}, "method": {"name": "r²SCAN", "program": "dft", "known_error": "In our tests its isomer shifts missed 27 measured ones by 0.12 mm/s on average, and its splittings were typically a quarter off, and too large for tin(II)."}, "notes": ["The parameters are for atoms at rest. Velocities are for the γ ray of 23.87 keV. The splitting has the sign of eQVzz, for the excited level's tabulated quadrupole moment Q of −132 mb (Stone, IAEA, INDC(NDS)-0833, 2021).", "The isomer shift is against CaSnO₃ or SnO₂, from the density at the nucleus by a straight line that is fitted to the measured shifts of 27 sites. How well it ranks similar crystals hasn't been tested.", "Spin–orbit coupling is left out, which can move the gradients at and beside Sn. In our tests it moved some heavy elements' by next to nothing, and Bi's in Bi₂Se₃ by over half."], "structure": {"cell": {"a": 5.008, "c": 8.635}, "sites": [["Ba", "1a", 0, 0, 0], ["La", "1b", 0, 0, 0.5], ["Mg", "2d", "1/3", "2/3", 0.3027], ["Sn", "2d", "1/3", "2/3", 0.7255]], "relaxed_in": "r²SCAN", "starting_structure": "a calculated one from the Alexandria database"}, "values": {"sites": {"Sn": {"isomer_shift_mm_per_s": 1.8, "quadrupole_splitting_mm_per_s": -0.02, "Vzz_1e21_V_per_m2": 0.27, "asymmetry": 0, "Vzz_axis": "along c"}}}, "ground_state": {"method": "r²SCAN", "program": "dft", "energy_above_hull_meV_per_atom": 64, "magnetic_order": "none"}, "notes_on_the_results": {"notes": ["By Löwdin's projections, Sn's valence shell holds 1.49 s and 3.68 p electrons, of which the p orbital along the axis of Vzz holds 1.23 electrons, and the two across it 1.22 each on average. These counts move charge from anions to cations, so they compare only between sites with like neighbours, and to about 0.03 electron. In our tests an imbalance of under 0.2 electron followed the gradient poorly. In a few test crystals an s electron was worth about +3.6 mm/s of shift, and a p electron −0.4."]}, "run_times": {"this_property": ["r²SCAN single point with electric field gradients (6 atoms, 2,560 k-points): 12 s on 16 vCPUs (AMD EPYC).", "r²SCAN single point with electric field gradients (6 atoms, 1,352 k-points): 24 s on 4 vCPUs (AMD EPYC).", "r²SCAN single point (6 atoms, 576 k-points): 15 s on 4 vCPUs (AMD EPYC).", "Together these used 5.8 vCPU-minutes."]}}